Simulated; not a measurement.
{"title": "Selective deposition: binding and first reactions of AlCl₃ [aluminium trichloride] on bare Cu(111)", "notation": "A star marks what is bound to the surface.", "series": [{"series": "Selective deposition: AlCl₃ [aluminium trichloride] on each surface", "what_changes": "the surface"}, {"series": "Selective deposition: each precursor on bare Cu(111)", "what_changes": "the precursor"}], "method": {"slab": "The slab was cut from the bulk crystal, with 4 atomic layers. The lowest 2 are held at the bulk's places. For this record DFT relaxed all but the 32 held atoms of the slab's 64 (Cu₆₄), in a periodic cell of 10.07 by 10.07 Å at 120° (0.88 nm²) that is 25 Å high.", "dft": "Plane-wave PAW DFT, with a cutoff of 510 eV (around which the plane waves fade out), a 4×4 mesh of k-points shifted from Γ by 0.5 and 0.5 of a step, Gaussian smearing of 0.2 eV and a dipole correction. Each gas is one molecule in a box, at the same cutoff. Structures were converged on r²SCAN+rVV10's own forces, to 0.03 eV/Å unless a doubt says otherwise, by our optimiser, in which a learned potential only chooses the next point. Each energy is then a single point with a search for lower electronic states, magnetic ones included. The values in optB88-vdW, rev-vdW-DF2 and RPBE are such single points on r²SCAN+rVV10's structures, and not those methods' own minima or saddles. RPBE has no dispersion term, so can put a state that dispersion binds, as it does a large adsorbed molecule, far too high.", "search_for_poses": "Poses of the whole molecule were proposed by the learned potential PET-MAD-S 1.6.0 and another learned potential, from 208 starts and by brief heating. DFT relaxed 6 of the lowest. The bound state is the lowest that stayed whole, of those and of the reactions' own starts, and a lower one may exist.", "search_for_reactions": "The sorts of reaction were chosen by rule, from the molecule's groups and the face's sites. Each was searched with the potential PET-MAD (PET-MAD-S 1.6, learned from r²SCAN without spin), with D3(BJ) added, from many docked starts at a few sites of each kind and from the lowest poses, by climbing from half-made bonds and by driving them. DFT followed the likeliest paths of the likeliest sorts, going by their tops and by how firmly their products are held. A product is its own path's, and a lower one may lie at another site. A saddle has a negative curvature in DFT, and was followed down on both sides. No barrier was searched for between the gas, the bound state and a path's own start. A lower path, or another reaction altogether, may exist.", "warnings": "The optimiser's points go through the program's interface for dynamics, which can warn of a trajectory's energy whenever the search jumps to an unrelated structure. A real change of electronic state at a given structure shows against its single point, and is then listed as a doubt.", "states": "All of these are r²SCAN+rVV10's, unless a key names another method. An atom's number is its place in the cell, and a bonded neighbour is any atom within about 1.3 times the sum of the covalent radii, which at a saddle can be a mere contact. Energies count from the surface before the step, with any arriving gas far away. An imaginary wavenumber is from DFT's curvature along a direction that the optimiser's model gave, so its size is a lower limit. Where a molecule has no bound empty level, its LUMO is a state of its box. A d band's centre is taken from 10 eV below the Fermi level to 5 eV above. The dipole is the whole cell's, and is positive where its positive end is on top. Lists of vibrations hold the other atoms still, and so can give a smaller imaginary one. Positions are those of the molecule and the atoms that hold it, with the vacuum along +z."}, "known_errors": ["This method's transition states missed our check against measurements: r²SCAN+rVV10 put 18 of 19, mostly of small molecules on silicon and metals, lower against the gas than experiments do, and was off by 0.38 eV on average (76% of their mean size, or 3.7 decades in a rate at 250 °C), and rev-vdW-DF2 by 0.30 eV (59%). A second check judged r²SCAN+rVV10's mean errors by pass marks that we fixed beforehand. Its measurements are mostly of small molecules, and its desorptions mostly of weakly bound ones, near 200 K. The 55 free-energy barriers to desorption from metals were 22% off, mostly too high, which passes, but is no better than guessing one value for all (rev-vdW-DF2 was 30% off, mostly too low, and misses). Without Au and Ag r²SCAN+rVV10's error is 32%, which would miss. The 31 on bare oxides and graphite were 18% off, which passes (rev-vdW-DF2 was 29% off, and misses). The 20 prefactors of desorption were 1.5 decades off, mostly too high, which only just passes, but is no better than guessing one value for all. The 16 free-energy barriers to a first reaction on metals were 26% off, mostly too low, which misses (rev-vdW-DF2 was 26% off, mostly too low, and misses). The 14 free-energy barriers to a layer's decomposition on metals were 51% off, mostly too high, which misses, and is no better than guessing one value for all (rev-vdW-DF2 was 50% off, and misses). The worst was four times too high, in a perfect layer that left its fragments no free site, and 3 more layers gave no value. The 10 chances that a precursor reacts at a collision were 4.2 decades off, too high in 8, which misses, and is no better than guessing one value for all (rev-vdW-DF2 was 4.0 decades off, too high in 8, and misses). About half of those references are our estimates from the dose that saturates a face, whereas the calculation is for its best site. The 12 chances that H₂ or CH₄ reacts at a collision with a metal were 1.6 decades off, too high in 12, which passes (rev-vdW-DF2 was 1.0 decades off, too high in 10, and passes). The 43 full layers' densities were 27% off, which misses. On metals the outcome was right for 42 of 43 molecules that react on heating, and 18 of 27 that leave whole, which misses. Another 5 of its slowest cases hadn't ended. No rate was checked for a precursor of Mo, Ru or Hf, on a native oxide, or for any precursor on a layer.", "In r²SCAN+rVV10, 39 bound states moved by 0.02 eV on average (1% of the binding), and by 0.2 eV at most. The tops of 34 fastest reactions moved by 0.11 eV (11% of the barrier): four were lower by 0.1 to 0.5 eV, and three were higher, the worst by 0.8 and 1.2 eV. Once a slower reaction's top fell by 0.5 eV, which made it the fastest. Both searches share their potentials and their rules for sites, so they can miss the same path.", "Outside the rates, energies are electronic ones, extrapolated to no smearing, with no zero-point, thermal or entropy terms and no spin–orbit coupling. They hold for this slab and coverage, and the slab's size wasn't varied for this case.", "The face is one ideal slab, without steps, defects or impurities other than any that its description names, and it carries one such molecule in each cell.", "These are calculated steps on ideal slabs, and no forecast of whether or where a film grows, even where the methods agree. A rule that we built on such steps called 22 of 50 published cases of selective deposition rightly (44%), where always saying “no selectivity” gets 25."], "binding": {"value": {"quantity": "adsorption energy, which is negative where it binds. With its sign turned it's the barrier to desorption, if none lies in the way of adsorption", "eV": {"r²SCAN+rVV10": -1.62, "optB88-vdW": -1.27, "rev-vdW-DF2": -1.23, "RPBE": -0.18}, "agreement": "The slab's 3 methods with dispersion agree on the sign, and span 0.39 eV, or 24% of r²SCAN+rVV10's value. RPBE, without dispersion, has the same sign as r²SCAN+rVV10."}, "relaxed_poses_above_the_lowest_in_r²SCAN+rVV10_eV": "0.00, 0.00, 0.00, 0.00, 0.00, 0.00. These are the relaxations' own energies, before any search for a lower magnetic state.", "held_by": "3 bonds between its Al and the face's Cu and 2 bonds between its Cl and the face's Cu", "shortest_distances_Å": {"its Al to the face's Cu": 2.48, "its Cl to the face's Cu": 2.54}, "its_most_stretched_bond": "Al–Cl, by 6%", "states": {"the surface alone": {"bonded_neighbours_Å": {"Cu49": "9 Cu at 2.50 to 2.52", "Cu50": "9 Cu at 2.50 to 2.52"}, "bader_charges_e": {"Cu49": -0.03, "Cu50": -0.03}, "work_function_eV": 4.93, "d_band_centres_from_the_fermi_level_eV": {"Cu49": -2.64, "Cu50": -2.64}, "dipole_e_Å": 0.0}, "the free molecule": {"bonded_neighbours_Å": {"Al65": "Cl67 2.07, Cl68 2.07, Cl66 2.07", "Cl66": "Al65 2.07"}, "bader_charges_e": {"Al65": 2.44, "Cl66": -0.81}, "homo_lumo_gap_eV": {"r²SCAN+rVV10": 6.51}}, "the bound molecule": {"bonded_neighbours_Å": {"Cu49": "9 Cu at 2.48 to 2.52, Al65 2.48", "Cu50": "9 Cu at 2.52 to 2.56, Cl68 2.55, Al65 2.64", "Al65": "Cl66 2.11, Cl67 2.20, Cl68 2.20, Cu49 2.48, Cu50 2.64, Cu54 2.66", "Cl66": "Al65 2.11"}, "bader_charges_e": {"Cu49": -0.4, "Cu50": 0.03, "Al65": 2.3, "Cl66": -0.81, "sum over the atoms from the gas": -0.02}, "work_function_eV": 5.46, "dipole_e_Å": -0.25}}, "vibrations": {"method": "r²SCAN+rVV10, harmonic, with imaginary wavenumbers written as negative", "moving_atoms": "AlCl3", "zero_point_energy_less_the_reactants_eV": 0.0, "wavenumbers_per_cm": [521, 424, 350, 231, 129, 127, 118, 86, 43, 37, 36, 23]}, "positions_Å": "Cu49 -5.04 14.54 12.10; Cu50 -6.32 16.71 12.21; Cu54 -3.77 16.71 12.22; Al65 -5.06 15.69 14.30; Cl66 -5.07 13.92 15.45; Cl67 -3.31 16.95 14.70; Cl68 -6.81 16.96 14.70"}, "reactions": [{"sort": "scission of its Al–Cl bond", "equation": "AlCl₃ → AlCl₂* + Cl*", "reacting_bonds": {"where_the_path's_search_began": "over one Cu atom", "bonds_to_break": ["Al65–Cl66"], "pairs_that_the_search_drew_together": ["Al65–Cu60", "Cl66–Cu60"]}, "outcome": "One saddle was found on the path.", "values": [{"quantity": "barrier, from the bound molecule to the highest saddle", "eV": {"r²SCAN+rVV10": 0.18, "optB88-vdW": 0.24, "rev-vdW-DF2": 0.21, "RPBE": 0.21}, "agreement": "The slab's 3 methods with dispersion span 0.06 eV, or 33% of r²SCAN+rVV10's value."}, {"quantity": "energy of the highest saddle, from the reactants apart", "eV": {"r²SCAN+rVV10": -1.44, "optB88-vdW": -1.03, "rev-vdW-DF2": -1.02, "RPBE": 0.03}, "agreement": "The slab's 3 methods with dispersion agree on the sign, and span 0.42 eV, or 29% of r²SCAN+rVV10's value."}, {"quantity": "reaction energy with all the products on the surface, from the reactants apart", "eV": {"r²SCAN+rVV10": -1.57, "optB88-vdW": -1.1, "rev-vdW-DF2": -1.11, "RPBE": 0.0}, "agreement": "The slab's 3 methods with dispersion agree on the sign, and span 0.47 eV, or 30% of r²SCAN+rVV10's value."}], "states": [{"state": "the path's start", "is": "a minimum", "energy_eV": -1.62, "lengths_Å": {"Al65–Cl66": 2.2, "Al65–Cu60": 2.65, "Cl66–Cu60": 2.55}, "bonded_neighbours_Å": {"Cu60": "9 Cu at 2.52 to 2.56, Cl66 2.55, Al65 2.65", "Al65": "Cl67 2.11, Cl68 2.20, Cl66 2.20, Cu56 2.47, Cu60 2.65, Cu57 2.67", "Cl66": "Al65 2.20, Cu60 2.55"}, "bader_charges_e": {"Cu60": 0.02, "Al65": 2.31, "Cl66": -0.76, "sum over the atoms from the gas": -0.02}, "work_function_eV": 5.47, "dipole_e_Å": -0.25, "other_bonds_since_the_reactants": "Cu56–Al65, Cu57–Al65 and Cu57–Cl68 formed"}, {"state": "the saddle", "is": "a saddle", "energy_eV": -1.44, "lengths_Å": {"Al65–Cl66": 3.51, "Al65–Cu60": 2.76, "Cl66–Cu60": 2.39}, "imaginary_wavenumber_per_cm": 19, "bonded_neighbours_Å": {"Cu60": "Cl66 2.39, 9 Cu at 2.47 to 2.63, Al65 2.76", "Al65": "Cl67 2.11, Cl68 2.12, Cu56 2.43, Cu57 2.51, Cu60 2.76", "Cl66": "Cu64 2.35, Cu59 2.36, Cu60 2.39"}, "bader_charges_e": {"Cu60": 0.06, "Al65": 2.0, "Cl66": -0.54, "sum over the atoms from the gas": -0.16}, "work_function_eV": 5.57, "dipole_e_Å": -0.3, "other_bonds_since_the_reactants": "Cu56–Al65, Cu57–Al65, Cu59–Cl66 and Cu64–Cl66 formed"}, {"state": "the path's end", "is": "a minimum", "energy_eV": -1.57, "lengths_Å": {"Al65–Cl66": 4.75, "Al65–Cu60": 3.76, "Cl66–Cu60": 2.36}, "bonded_neighbours_Å": {"Cu60": "Cl66 2.36, 9 Cu at 2.46 to 2.61", "Al65": "Cl67 2.10, Cl68 2.19, Cu57 2.42, Cu53 2.43, Cu56 2.85, Cu58 2.94", "Cl66": "Cu59 2.34, Cu64 2.35, Cu60 2.36"}, "bader_charges_e": {"Cu60": 0.15, "Al65": 2.07, "Cl66": -0.53, "sum over the atoms from the gas": -0.06}, "work_function_eV": 5.46, "dipole_e_Å": -0.24, "other_bonds_since_the_reactants": "Cu53–Al65, Cu56–Al65, Cu57–Al65, Cu58–Al65, Cu58–Cl68, Cu59–Cl66 and Cu64–Cl66 formed"}], "vibrations_at_its_top": {"method": "r²SCAN+rVV10, harmonic, with imaginary wavenumbers written as negative", "moving_atoms": "AlCl3", "zero_point_energy_less_the_reactants_eV": -0.01, "wavenumbers_per_cm": [537, 465, 225, 208, 109, 107, 100, 93, 48, 19, 18, -14]}, "positions_Å": {"the saddle": "Cu56 3.75 3.65 12.09; Cu57 5.01 5.83 12.12; Cu59 7.54 1.41 12.19; Cu60 6.21 3.67 12.24; Cu64 8.85 3.66 12.19; Al65 4.50 4.54 14.22; Cl66 7.59 2.89 14.02; Cl67 3.76 3.02 15.48; Cl68 5.37 6.17 15.26", "the path's end": "Cu53 2.49 5.80 12.09; Cu56 3.75 3.67 12.18; Cu57 5.04 5.82 12.08; Cu58 3.78 7.98 12.25; Cu59 7.54 1.42 12.18; Cu60 6.24 3.67 12.20; Cu64 8.85 3.67 12.19; Al65 3.78 5.74 14.14; Cl66 7.57 2.89 14.00; Cl67 3.85 4.38 15.74; Cl68 3.72 7.82 14.82"}}], "rates": {"about": "Rates are by transition-state theory, from each named method's energies on r²SCAN+rVV10's structures, with a value for each temperature. The spread is the range of the methods' logarithms. rev-vdW-DF2 and optB88-vdW are close kin, so their agreement shows little. Gases are ideal, with their translation, rigid rotation, symmetry number and spin. Calculated vibrations are r²SCAN+rVV10's harmonic ones, of the whole molecule and of the surface's light atoms that it engages. A small imaginary one counts as real, and any under 50 cm⁻¹ is raised to that. Every site is taken to cover 0.2 nm², to match the calculated one, to ignore its neighbours and to trap each molecule that strikes it while it's empty. Desorption follows from that by detailed balance. “At once” marks a constant over kT/h, about 10¹³ s⁻¹, where this theory fails and no spread is given. A reaction's rate is how fast an unreacted site is converted for good, if that were its only reaction. A product can fall back until its by-product leaves, or until a further step uses it up, which is assumed to take a second. Only the time that a site spends unreacted is counted, so a rate can exceed that step's. The rate includes the wait for a molecule, so it can't exceed the collisions, and methods that all reach that limit may still differ on the barrier. Tunnelling, other conformers and a weakly bound molecule's free gliding are left out, so the spread isn't the whole error. These are single steps on an ideal face, and not rates of growth.", "celsius": [150, 250, 350, 450], "gas_pressure_Pa": 10, "log10_collisions_with_a_site_per_second": [4.3, 4.3, 4.3, 4.2], "the_whole_molecule": {"vibrations": "calculated", "entropy_of_adsorption_J_per_mol_K_at_250_C_and_1_bar": -150, "desorption": {"log10_prefactor_per_second_at_250_C": 15.9, "arrhenius_activation_energy_eV_at_250_C": {"r²SCAN+rVV10": 1.51, "rev-vdW-DF2": 1.13, "optB88-vdW": 1.17}, "log10_rate_constant_per_second": {"r²SCAN+rVV10": [-2.1, 1.3, 3.7, 5.3], "rev-vdW-DF2": [2.4, 5.0, 6.8, 8.0], "optB88-vdW": [2.0, 4.7, 6.5, 7.7], "spread": [4.5, 3.7, 3.1, 2.7]}}, "log10_share_of_sites_taken_if_it_did_not_react": {"r²SCAN+rVV10": [0.0, 0.0, -0.1, -1.1], "rev-vdW-DF2": [0.0, -0.8, -2.5, -3.8], "optB88-vdW": [0.0, -0.5, -2.2, -3.5], "spread": [0.0, 0.8, 2.4, 2.7]}}, "reactions": [{"equation": "AlCl₃ → AlCl₂* + Cl*", "note": "By r²SCAN+rVV10 at 150 °C its product mostly falls back, so its rate rests on the assumed further step, and would be higher if that is quicker, as when its parts move apart on the metal or one of them desorbs.", "vibrations": "calculated", "over_its_transition_state_from_the_bound_molecule": {"log10_prefactor_per_second_at_250_C": 12.5, "arrhenius_activation_energy_eV_at_250_C": {"r²SCAN+rVV10": 0.18, "rev-vdW-DF2": 0.21, "optB88-vdW": 0.24}, "log10_rate_constant_per_second": {"r²SCAN+rVV10": [10.4, 10.8, 11.1, 11.3], "rev-vdW-DF2": [10.1, 10.5, 10.9, 11.1], "optB88-vdW": [9.7, 10.2, 10.6, 10.9], "spread": [0.7, 0.6, 0.5, 0.4]}}, "log10_reverse_rate_constant_per_second": {"r²SCAN+rVV10": [10.9, 11.2, 11.3, 11.5], "rev-vdW-DF2": [11.3, 11.5, 11.7, 11.8], "optB88-vdW": [11.5, 11.7, 11.8, 11.9], "spread": [0.6, 0.5, 0.5, 0.4]}, "log10_rate_of_first_reaching_its_product_per_site_per_second": {"r²SCAN+rVV10": [4.3, 4.3, 4.3, 4.2], "rev-vdW-DF2": [4.3, 4.3, 4.3, 4.2], "optB88-vdW": [4.3, 4.3, 4.3, 4.2], "spread": [0.0, 0.0, 0.0, 0.0]}, "log10_rate_per_site_per_second": {"r²SCAN+rVV10": [-0.4, -0.3, -0.3, -1.3], "rev-vdW-DF2": [-1.2, -1.8, -3.3, -4.4], "optB88-vdW": [-1.8, -2.0, -3.4, -4.5], "spread": [1.4, 1.7, 3.1, 3.2]}}]}, "run_times": ["placing of the adsorbate's starts, by geometry alone: 3 s on 4 vCPUs (Intel Xeon).", "relaxations with a learned potential, and not DFT, 2 runs (68 atoms): 2 to 12 s each on one shared H100.", "anneals by molecular dynamics, and relaxations with a learned potential, and not DFT, 2 runs (68 atoms): 33 to 115 s each on one shared H100.", "search for poses with the learned potential PET-MAD-S 1.6.0 and D3 (68 atoms): 706 s on 16 vCPUs (Intel Xeon).", "r²SCAN+rVV10 relaxation, with the learned potential PET-MAD choosing the steps, 8 runs (64 to 68 atoms): 83 to 605 s each on 16 vCPUs (AMD EPYC, Intel Xeon).", "r²SCAN+rVV10 single point, with a search for lower electronic states, 6 runs (64 to 68 atoms): 494 to 1,890 s each on 16 vCPUs (AMD EPYC, Intel Xeon).", "r²SCAN+rVV10 relaxation of a molecule in the DFT code, with the learned potential PET-MAD choosing the steps (4 atoms): 19 s on 8 vCPUs (Intel Xeon).", "r²SCAN+rVV10 single point of a molecule in the DFT code, with a search for lower electronic states (4 atoms): 110 s on 8 vCPUs (Intel Xeon).", "search for the step's paths with the learned potential PET-MAD and D3(BJ) (68 atoms): 1,116 s on 16 vCPUs (AMD EPYC).", "r²SCAN+rVV10 search for saddles and their ends in the DFT code, with the learned potential PET-MAD choosing the steps (68 atoms): 2,091 s on 32 vCPUs (AMD EPYC).", "rev-vdW-DF2 single point of a molecule in the DFT code, with a search for lower electronic states (4 atoms): 32 s on 8 vCPUs (Intel Xeon).", "optB88-vdW single point of a molecule in the DFT code, with a search for lower electronic states (4 atoms): 34 s on 8 vCPUs (Intel Xeon).", "RPBE single point of a molecule in the DFT code, with a search for lower electronic states (4 atoms): 19 s on 8 vCPUs (Intel Xeon).", "rev-vdW-DF2 single point, with a search for lower electronic states, 2 runs (64 to 68 atoms): 218 to 374 s each on 16 vCPUs (AMD EPYC).", "optB88-vdW single point, with a search for lower electronic states, 2 runs (64 to 68 atoms): 267 to 752 s each on 16 vCPUs (AMD EPYC, Intel Xeon).", "RPBE single point, with a search for lower electronic states, 2 runs (64 to 68 atoms): 198 to 384 s each on 16 vCPUs (AMD EPYC, Intel Xeon).", "rev-vdW-DF2 single points on 3 structures in the DFT code, with a search for lower electronic states (68 atoms): 1,412 s on 16 vCPUs (AMD EPYC).", "optB88-vdW single points on 3 structures in the DFT code, with a search for lower electronic states (68 atoms): 1,036 s on 16 vCPUs (AMD EPYC).", "RPBE single points on 3 structures in the DFT code, with a search for lower electronic states (68 atoms): 2,343 s on 16 vCPUs (Intel Xeon).", "r²SCAN+rVV10 force constants by finite differences in the DFT code, 3 runs (68 atoms): 803 to 2,333 s each on 16 vCPUs (AMD EPYC, Intel Xeon).", "r²SCAN+rVV10 force constants by finite differences in the DFT code (4 atoms): 186 s on 8 vCPUs (Intel Xeon)."]}